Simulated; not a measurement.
{"formula": "NaTiVS3", "space_group": "Cmcm", "property": "band gap", "method": {"name": "HSE06, without phonons or spin–orbit coupling", "program": "dft", "known_error": "In our tests on 44 magnetic insulators of 3d metals, HSE06 missed the measured gap, mostly an edge of absorption, by 0.7 eV on average, and was usually too wide."}, "notes": ["HSE06 can open a false gap in a magnetic chalcogenide, pnictide or intermetallic compound of V, Cr, Fe, Co or Ni that is really a metal, or make a real gap far too wide: in one of our tests three times the measured one.", "Coordinates of k are in the reciprocal axes of the conventional cell.", "The remaining notes are on the crystal's structure and ground state.", "Without a U, r²SCAN can turn an insulating sulfide or selenide with moments into a metal, as r²SCAN did GaV₄S₈ in our tests, though most such metals had no gap in HSE06 either.", "r²SCAN can give a metal moments that are too large, or that the real one lacks, and can choose the wrong order."], "caution": "The crystal's structure or ground state is in some doubt; see the notes after the results.", "structure": {"cell": {"a": 3.531, "b": 13.377, "c": 9.442}, "sites": [["Na", "4c", 0, 0.2494, 0.25], ["Ti", "4a", 0, 0, 0], ["V", "4c", 0, 0.5291, 0.25], ["S", "4c", 0, 0.9196, 0.25], ["S", "8f", 0, 0.3734, 0.5542]], "relaxed_in": "r²SCAN", "starting_structure": "a calculated one from the Open Quantum Materials Database"}, "values": {"band_gap_eV": 0.3, "gap_type": "indirect, but nearly direct", "valence_top_at": "Γ", "conduction_bottom_at": "zone-boundary point k = (0, 1, 0)", "least_direct_gap_eV": 0.33, "least_direct_gap_at": "zone-boundary point k = (0, 1, 0)"}, "ground_state": {"method": "r²SCAN", "program": "dft", "energy_above_hull_meV_per_atom": 153, "band_gap_eV": 0.0, "magnetic_order": "antiferromagnetic"}, "notes_on_the_results": {"notes": ["The remaining notes are on the crystal's structure and ground state.", "In its magnetic order, a distortion shifts atoms by up to 0.06 Å, which is averaged out in the structure that is given."]}, "run_times": {"this_property": ["HSE06 single point with band energies, 3 runs (12 atoms, 80 k-points, spin-polarised): from 2.7 min to 3.2 min (both of those: bands at 5 k-points) on 16 vCPUs (Intel Xeon), summing to 8.6 min.", "PBEsol+U single point, 2 runs (12 atoms, 12 k-points, spin-polarised): 32 to 74 s each on 4 vCPUs (Intel Xeon).", "PBEsol+U search for the lowest filling of the orbitals (12 atoms, 12 k-points, spin-polarised, light settings): 72 s on 4 vCPUs (Intel Xeon).", "PBEsol+U single point (12 atoms, 12 k-points, spin-polarised): 15 s on 4 vCPUs (Intel Xeon).", "Together these used 2.5 vCPU-hours."]}}